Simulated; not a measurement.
{"formula": "K2NaBAs2", "space_group": "C2/m", "property": "spin–orbit splittings at the band edges", "method": {"name": "r²SCAN with spin–orbit coupling", "program": "dft", "known_error": "In our tests on 11 semiconductors with no atom heavier than tellurium, r²SCAN's split-off energies were typically 5% under the measured ones (in Carrier and Wei, arXiv:cond-mat/0403409), while its gaps are usually too narrow, and its spin splittings have had only one test against measurement (Sakano et al., arXiv:1205.3005)."}, "notes": ["The bands, and so the gap, were made self-consistent with spin–orbit coupling, with no atom moved.", "The crystal has an inversion, which with time reversal keeps every level twofold, so no band's spins are split.", "Coordinates of k are in the reciprocal axes of the conventional cell.", "The remaining notes are on the crystal's structure and ground state.", "The gap in r²SCAN+rVV10 is typically 20 to 30% too narrow, by our tests."], "values": {"r²SCAN_gap_without_the_coupling_eV": 1.93, "r²SCAN_gap_with_the_coupling_eV": 1.92, "valence_top_at": "zone-boundary point k = (1, 0, 0)", "conduction_bottom_at": "zone-boundary point k = (0.5, 0.5, −0.5)", "valence_spin_splitting_meV": 0, "valence_spin_splitting_coefficient_α_eV_Å": 0, "conduction_spin_splitting_meV": 0, "conduction_spin_splitting_coefficient_α_eV_Å": 0}, "structure": {"cell": {"a": 12.742, "b": 5.062, "c": 12.293, "beta": 120.3}, "sites": [["K", "4i", 0.3263, 0, 0.4107], ["K", "4i", 0.4831, 0, 0.8248], ["Na", "4i", 0.2004, 0, 0.8669], ["B", "2a", 0, 0, 0], ["B", "2c", 0, 0, 0.5], ["As", "4i", 0.035, 0, 0.3694], ["As", "4i", 0.1695, 0, 0.0938]], "relaxed_in": "r²SCAN+rVV10", "starting_structure": "a calculated one from the Open Quantum Materials Database"}, "ground_state": {"method": "r²SCAN+rVV10", "program": "dft", "energy_above_hull_meV_per_atom": 29, "magnetic_order": "none"}, "notes_on_the_results": {"notes": ["Without the coupling, neither edge is a threefold level that lies clear of the other bands, so no split-off energy is given."]}, "run_times": {"this_property": ["r²SCAN single point (12 atoms, 30 k-points): 13 s on 4 vCPUs (Intel Xeon).", "r²SCAN single point (12 atoms, 144 k-points): 6 s on 16 vCPUs (AMD EPYC).", "r²SCAN single point with band energies (12 atoms, 30 k-points, bands at 51 k-points): 11 s on 16 vCPUs (Intel Xeon).", "r²SCAN single point with band energies (12 atoms, 30 k-points, bands at 44 k-points): 41 s on 4 vCPUs (Intel Xeon).", "r²SCAN+SOC single point with band energies (12 atoms, 30 k-points, with a search for the band edges over many further k-points): 21 s on 16 vCPUs (Intel Xeon).", "Together these used 14 vCPU-minutes."]}}